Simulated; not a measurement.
{"formula": "RbCeIn2I6", "space_group": "R3", "property": "magnetic ground state among collinear orders", "method": {"name": "r²SCAN+U (U = 1 eV on Ce)", "program": "dft", "known_error": "On oxides and halides of Ce and uranium we have tested it on only two measured magnets, which are too few to give its error."}, "notes": ["The moments are spins alone, and a site's is that within a sphere whose radius is about 0.4 of its atom's shortest bond.", "The values with spin–orbit coupling rest on a further run, with no atom moved and the spins started along c. All the others leave it out. A small change in Ce's spin doesn't show that the coupling matters little.", "The electrons with a U may settle in several states, and this is the lowest that a search found in this cell. The moment on Ce is the spin alone, without the orbital moment, which opposes the spin and is usually larger.", "In our tests on UO₂, CeO₂ and CeF₃, the gap in r²SCAN+U was about 1 to 3 eV too narrow (against the measured gaps in Chen and Kaltsoyannis, J. Phys. Chem. C 126, 11426, 2022; Lukens et al., Chemical Science, 2023; and Itoh et al., Journal of Luminescence, 2009)."], "caution": "Some of these results are doubtful; see the notes after them.", "values": {"magnetic_order": "ferromagnetic", "kind_of_order_is_decided_in_this_method": false, "net_moment_μB_per_formula_unit": 1.0, "magnetisation_T": 0.023, "site_moments_μB": {"Ce": 1.03}, "with_spin_orbit": {"sizes_of_spin_moments_μB": {"Ce": 1.02}, "net_spin_moment_μB_per_formula_unit": 0.99}, "without_it_on_the_same_k_points": {"sizes_of_spin_moments_μB": {"Ce": 1.03}, "net_spin_moment_μB_per_formula_unit": 1.0}, "list_of_orders": [{"order": "spins opposed in 2/3 of the Ce–Ce pairs at 8.74 Å and 1/3 at 9.08 Å", "energy_meV_per_magnetic_atom": -1.4}, {"order": "spins opposed in 2/3 of the Ce–Ce pairs at 8.74 Å and 2/3 at 9.08 Å", "energy_meV_per_magnetic_atom": -1.4}, {"order": "spins opposed in none of the Ce–Ce pairs at 8.74 Å and all at 9.08 Å", "energy_meV_per_magnetic_atom": -1.4}, {"order": "parallel spins", "energy_meV_per_magnetic_atom": 0}]}, "structure": {"cell": {"a": 8.736, "c": 22.638}, "sites": [["Rb", "3a", 0, 0, 0], ["Ce", "3a", 0, 0, 0.4862], ["In", "3a", 0, 0, 0.2904], ["In", "3a", 0, 0, 0.8032], ["I", "9b", 0.0137, 0.38, 0.227], ["I", "9b", 0.0255, 0.7319, 0.3968]], "relaxed_in": "r²SCAN+U (U = 1 eV on Ce)", "starting_structure": "a calculated one from the Alexandria database"}, "ground_state": {"method": "r²SCAN+U", "program": "dft", "energy_above_hull_meV_per_atom": 39}, "notes_on_the_results": {"notes": ["By their coarse meshes of k-points, the list's energies can be several meV off.", "The magnetic order is undecided, since the lowest states are too close to rank with confidence. One of them has opposed spins and no net moment, and the values are for another. The spins lie 8.7 Å or more apart and hardly couple, so they would be paramagnetic at all but the lowest temperatures.", "This is the lowest state found from five collinear starts. The list's distances and energies, per Ce, are from rougher runs with fewer k-points, on the structure relaxed from parallel spins. With the full k-points, and relaxed only where that promised a gain, the best other state lies within 0.1 meV per Ce of it. The list leaves out the state without moments, which lies at +989."]}}